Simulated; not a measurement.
{"formula": "Ta6VPt", "space_group": "Pm-3", "property": "magnetic moments under pressure", "method": {"name": "r²SCAN, from cells of slightly less and more volume with the shape and atoms relaxed, at 0 K", "program": "dft", "known_error": "In our tests of r²SCAN on three strongly magnetic metals, the net moment's fall with pressure was within 12% of the measured one in two of them, but three times too small in YFe₂, and in 29 crystals whose d ln m/d ln V was 1 or more, another meta-GGA found no magnetic order in half, and typically differed by a factor of two in the rest."}, "notes": ["The values leave out spin–orbit coupling.", "The remaining notes are on the crystal's structure and ground state.", "r²SCAN can give a metal moments that are too large, or that the real one lacks, and can choose the wrong order."], "caution": "The crystal's structure or ground state is in some doubt; see the notes after the results.", "structure": {"cell": {"a": 5.163}, "sites": [["Ta", "6f", 0.2486, 0, 0.5], ["V", "1a", 0, 0, 0], ["Pt", "1b", 0.5, 0.5, 0.5]], "relaxed_in": "r²SCAN", "starting_structure": "a calculated one from the Alexandria database"}, "values": {"log_moment_slope_with_log_volume": 6.18, "hydrostatic_bulk_modulus_GPa": 220}, "ground_state": {"method": "r²SCAN", "program": "dft", "energy_above_hull_meV_per_atom": 16, "magnetic_order": "antiferromagnetic", "kind_of_order_is_decided_in_this_method": false}, "notes_on_the_results": {"notes": ["With 2% less and more volume (steps of 0.02 in ln V), and the shape and atoms relaxed, in the same magnetic order, the pressure changes by +4.60 and −4.22 GPa, which is a bulk modulus of 220 GPa.", "The integral of the spin density's size, which is 0.20 μB per atom, changes by −12.30% when squeezed and by +12.42% when stretched, so d ln m/d ln V is 6.18.", "The remaining notes are on the crystal's structure and ground state.", "The magnetic order is undecided, since the lowest states are too close to rank with confidence."]}, "run_times": {"this_property": ["r²SCAN relaxation in a fixed cell, 6 runs (16 atoms, 320 k-points, spin-polarised): from 34 s (1 step) to 73 s (3 steps) on 16 vCPUs, summing to 5.7 min."]}}